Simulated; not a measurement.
{"formula": "CsKGeBr4", "space_group": "I4mm", "property": "Bader charges", "method": {"name": "r²SCAN+rVV10, with Bader's analysis of the density", "program": "our DFT code", "known_error": "In our tests on over 100 crystals, our DFT code's and VASP's mean charges of an element differed by 0.01 e in the median, and by about 0.3 e at most, in perchlorates, where our DFT code's match a calculation with all the electrons."}, "notes": ["Sites are numbered by element in the order of the structure's list, and are given only where an element's atoms differ by 0.05 e or more.", "A Bader charge is not an oxidation state: in a salt it's usually smaller, and in an alloy it also counts how the atoms share the space.", "Our own script averages the atoms' charges, and gives any maximum of the density on a bond between two like atoms of a non-metal or metalloid to those atoms.", "The remaining notes are on the crystal's structure and ground state.", "The gap of a halide in r²SCAN+rVV10 is typically 25 to 35% too narrow, by our tests."], "values": {"mean_charges_e": {"Cs": 0.85, "K": 0.88, "Ge": 0.99, "Br": -0.68}, "charges_of_unlike_sites_e": {"Br1": -0.77, "Br2": -0.69, "Br3": -0.63}, "mean_basin_volumes_Å3": {"Cs": 39.2, "K": 24.4, "Ge": 16.7, "Br": 40.8}}, "structure": {"cell": {"a": 5.424, "c": 17.201}, "sites": [["Cs", "2a", 0, 0, 0], ["K", "2a", 0, 0, 0.2795], ["Ge", "2a", 0, 0, 0.6447], ["Br", "2a", 0, 0, 0.4703], ["Br", "2a", 0, 0, 0.7989], ["Br", "4b", 0, 0.5, 0.1475]], "relaxed_in": "r²SCAN+rVV10", "starting_structure": "a calculated one from the Alexandria database"}, "ground_state": {"method": "r²SCAN+rVV10", "program": "our DFT code", "energy_above_hull_meV_per_atom": 50, "magnetic_order": "none"}, "notes_on_the_results": {"notes": ["The basins leave out 4% of the cell, where the density is under 0.001 electrons per bohr³."]}, "run_times": {"this_property": ["Our DFT code, r²SCAN+rVV10 single point with Bader charges (7 atoms, 147 k-points): 27 s on 4 vCPUs (Intel Xeon)."]}}